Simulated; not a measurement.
{"formula": "Na2SrCeCl8", "space_group": "P2/m", "property": "effective masses", "method": {"name": "r²SCAN+rVV10 without spin–orbit coupling or phonons, as the bare bands' conductivity masses, averaged over each edge's carriers at 300 K", "program": "The DFT code and BoltzTraP2 26.3.1"}, "notes": ["A carrier's mass is the harmonic mean over directions.", "The distance to the next band is the least at one k-point, among the states within 0.1 eV of the edge.", "A density-of-states mass gives the effective density of states at 300 K, and can lie under the conductivity mass where a band isn't parabolic.", "Values are capped at 50 mₑ. A heavier mass is only rough, and the interpolation's noise can make it far too light.", "Coordinates of k are in the reciprocal axes of the conventional cell."], "caution": "Some of these results are doubtful; see the notes after them.", "structure": {"cell": {"a": 6.252, "b": 8.554, "c": 6.438, "beta": 91.27}, "sites": [["Na", "2i", 0, 0.2383, 0], ["Sr", "1g", 0.5, 0, 0.5], ["Ce", "1h", 0.5, 0.5, 0.5], ["Cl", "2m", 0.233, 0, 0.1526], ["Cl", "2n", 0.247, 0.5, 0.1708], ["Cl", "4o", 0.2637, 0.2744, 0.6553]], "relaxed_in": "r²SCAN+rVV10", "starting_structure": "a calculated one from the Alexandria database"}, "values": {"electron_mass_mₑ": "over 50", "electron_masses_by_direction_mₑ": {"at 3° from a": "over 50", "at 3° from the normal to the ab plane": "over 50", "along b": "over 50"}, "electron_density_of_states_mass_mₑ": 36, "effective_density_of_conduction_states_at_300_K_per_cm3": 5.3e+21, "conduction_bottom_at": "zone-boundary point k = (0.5, 0, −0.5)", "distance_to_the_next_conduction_band_eV": 0.15, "hole_mass_mₑ": 3.5, "hole_masses_by_direction_mₑ": {"at 7° from [101]": 1.3, "at 6° from [10−1]": 18, "along b": "over 50"}, "hole_density_of_states_mass_mₑ": 7.3, "effective_density_of_valence_states_at_300_K_per_cm3": 5e+20, "valence_top_at": "zone-boundary point k = (0, 0.5, 0)", "distance_to_the_next_valence_band_eV": 0.06}, "ground_state": {"method": "r²SCAN+rVV10", "program": "dft", "energy_above_hull_meV_per_atom": 61, "magnetic_order": "none"}, "notes_on_the_results": {"notes": ["The conduction band comes within 0.02 eV of its bottom at Γ too.", "Electrons, whose edge lies at the zone-boundary point k = (0.5, 0, −0.5): 3800 mₑ at 3° from a, 22000 at 3° from the normal to the ab plane and 49000 along b, with a harmonic mean of 9200. Their band comes within 0.02 eV of that edge at Γ, where the gap counts as direct. Their density-of-states mass, with all bands and valleys, is 35.5 mₑ. At the edge's own wavevector, the next band lies 0.18 eV higher. Among the states within 0.1 eV of the edge, that vertical distance falls to about 0.15 eV.", "The valence band comes within 0.02 eV of its top at Γ too.", "Holes, whose edge lies at the zone-boundary point k = (0, 0.5, 0): 1.26 mₑ at 7° from [101], 17.6 at 6° from [10−1] and 1600 along b, with a harmonic mean of 3.53. Their band comes within 0.02 eV of that edge at Γ, where the gap counts as direct. Their density-of-states mass, with all bands and valleys, is 7.34 mₑ. At the edge's own wavevector, the next band lies 0.32 eV lower. Among the states within 0.1 eV of the edge, that vertical distance falls to about 0.06 eV.", "The gap of these bands, 0.77 eV, is well under HSE06's with spin–orbit coupling, 1.99, so their edges may be other states than the real ones, or have other shapes.", "The conduction band may be cerium's 4f, which r²SCAN misplaces.", "The remaining notes are on the crystal's structure and ground state.", "At its size, the gap in r²SCAN+rVV10 is typically 20 to 40% too narrow, by our tests, and can be under half the real one."], "on_the_method": {"known_error": "We have no test on bands as narrow as its electrons' and holes', whose masses depend strongly on the functional, and whose real carriers often hop as small polarons."}}, "run_times": {"this_property": ["r²SCAN+rVV10 single point with band energies, 6 runs (12 atoms, 72 k-points): from 10 s (bands at 52 k-points) to 52 s (bands at 320 k-points) on 16 vCPUs (Intel Xeon), summing to 2.7 min.", "r²SCAN+rVV10 single point with band energies (12 atoms, 72 k-points, bands at 1 k-point): 21 s on 4 vCPUs (Intel Xeon).", "BoltzTraP2, band interpolation and Boltzmann transport (12 atoms, 10 bands, 657 irreducible k-points): 21 s on 4 vCPUs (Intel Xeon).", "Together these used 45 vCPU-minutes."]}}